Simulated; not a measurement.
{"formula": "RbCoTiS3", "space_group": "P2_1/m", "property": "effective masses", "method": {"name": "r²SCAN without spin–orbit coupling or phonons, as the bare bands' conductivity masses, averaged over each edge's carriers at 300 K", "program": "The DFT code and BoltzTraP2 26.3.1", "known_error": "We have no test on magnets or on bands as narrow as its holes', whose masses depend strongly on the functional, and whose real carriers often hop as small polarons."}, "notes": ["A carrier's mass is the harmonic mean over directions.", "The distance to the next band is the least at one k-point, among the states within 0.1 eV of the edge.", "The moments are held in their order, which a real crystal may have lost at 300 K. Another order, even of nearly the same energy, can halve or double a heavy mass.", "Coordinates of k are in the reciprocal axes of the conventional cell.", "The remaining notes are on the crystal's structure and ground state.", "r²SCAN's large moments can open a gap in a chalcogenide or pnictide of Fe, Co or Ni that is really a metal, as FeSe is, though a real gap may also be over twice as wide.", "r²SCAN can choose the wrong magnetic order, or give one to a crystal that really has none.", "r²SCAN puts the magnetic metals Cr, Fe and Co too low in energy beside many of their compounds, so this crystal's energy above the hull may be too high."], "caution": "Some of these results are doubtful; see the notes after them.", "values": {"electron_mass_mₑ": 1.2, "electron_masses_by_direction_mₑ": {"along b": 0.56, "at 11° from [101]": 1.8, "at 6° from [10−1]": 9.4}, "electron_density_of_states_mass_mₑ": 1.7, "effective_density_of_conduction_states_at_300_K_per_cm3": 5.7e+19, "conduction_bottom_at": "zone-boundary point k = (0, 0, 0.5)", "distance_to_the_next_conduction_band_of_its_spin_eV": 0.07, "hole_mass_mₑ": 4.3, "hole_masses_by_direction_mₑ": {"along b": 2.2, "at 2° from [101]": 4.8, "at 8° from [10−1]": 36}, "hole_density_of_states_mass_mₑ": 6.9, "effective_density_of_valence_states_at_300_K_per_cm3": 4.6e+20, "valence_top_at": "near k = (0.03, 0.06, −0.03)", "distance_to_the_next_valence_band_of_its_spin_eV": 0.22}, "structure": {"cell": {"a": 8.586, "b": 3.585, "c": 9.344, "beta": 115.17}, "sites": [["Rb", "2e", 0.2372, 0.25, 0.2536], ["Co", "2e", 0.0787, 0.25, 0.611], ["Ti", "2e", 0.6872, 0.25, 0.1586], ["S", "2e", 0.1278, 0.25, 0.8652], ["S", "2e", 0.5216, 0.25, 0.8628], ["S", "2e", 0.7857, 0.25, 0.4427]], "relaxed_in": "r²SCAN", "starting_structure": "a calculated one from the Alexandria database"}, "ground_state": {"method": "r²SCAN", "program": "dft", "energy_above_hull_meV_per_atom": 1, "magnetic_order": "antiferromagnetic"}, "notes_on_the_results": {"notes": ["HSE06 puts the valence top at Γ, so the holes' masses may differ from these.", "The gap of these bands, 0.38 eV, is well under HSE06's, 0.89, but HSE06 can overstate the gaps of such compounds, so either may be the nearer.", "The real crystal may be a metal, without these band edges.", "The remaining notes are on the crystal's structure and ground state.", "Against the structure on which the magnetic orders were first compared, the lowest one's relaxation shifts atoms by up to 0.09 Å."]}, "run_times": {"this_property": ["r²SCAN single point with band energies, 6 runs (12 atoms, 180 k-points, spin-polarised): from 30 s (bands at 1 k-point) to 70 s (bands at 320 k-points) on 16 vCPUs, summing to 4.6 min.", "BoltzTraP2, band interpolation and Boltzmann transport (12 atoms, 10 bands, 562 irreducible k-points): 6 s on 4 vCPUs (AMD EPYC).", "Together these used 74 vCPU-minutes."]}}